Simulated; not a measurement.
{"formula": "TaCrNi", "space_group": "Amm2", "property": "magnetic ground state among collinear orders", "method": {"name": "r²SCAN", "program": "dft", "known_error": "On metals of V to Ni other than oxides and halides in our tests, it told rightly whether a magnet has a net moment or is an antiferromagnet in 82 of 96, made strong magnets' net moments 14% too large on average, and gave moments to 13 of 22 that have no magnetic order. Its competing phases and elements may have used any of our builds. Put on one zero, their energies agreed within 0.13 meV per atom in nine of ten, but about one magnetic run in fifty ended in another state."}, "notes": ["The moments are spins alone, and a site's is that within a sphere whose radius is about 0.4 of its atom's shortest bond.", "A label such as Ta1 counts that element's sites, in the structure's order.", "The values with spin–orbit coupling rest on a further run, with no atom moved and the spins started along c. All the others leave it out.", "The polarisation is averaged over about 0.1 eV.", "Moments that are too large can reverse the polarisation's sign, as they do in iron.", "r²SCAN puts the magnetic metals Cr, Fe and Co too low in energy beside many of their compounds, so one that has been made can seem unstable, most of all where that element is among its competing phases.", "In our tests r²SCAN made most magnetic metals' net moments too large, a few by over half. A weak moment can be several times too large, and even a large one may not be real."], "caution": "Some of these results are doubtful; see the notes after them.", "values": {"magnetic_order": "ferrimagnetic", "kind_of_order_is_decided_in_this_method": false, "net_moment_μB_per_formula_unit": 0.59, "magnetisation_T": 0.17, "site_moments_μB": {"Ta1": -0.21, "Ta2": -0.29, "Cr1": 1.67, "Cr2": [1.71, -1.68], "Ni1": 0.15, "Ni3": [0.06, 0.02]}, "spin_polarisation_at_fermi_level_percent": 10, "with_spin_orbit": {"sizes_of_spin_moments_μB": {"Ta": 0.24, "Cr": 1.68, "Ni": {"from": 0.02, "to": 0.15}}, "net_spin_moment_μB_per_formula_unit": 0.6}, "without_it_on_the_same_k_points": {"sizes_of_spin_moments_μB": {"Ta": 0.25, "Cr": 1.68, "Ni": {"from": 0.0, "to": 0.15}}, "net_spin_moment_μB_per_formula_unit": 0.57}, "list_of_orders": [{"order": "spins opposed in all of the Cr2–Cr2 pairs at 2.36 Å, all of the Cr1–Cr2 pairs at 2.42 Å, all of the Cr1–Cr1 pairs at 3.90 Å and half of the Cr1–Cr2 pairs at 4.23 Å", "energy_meV_per_magnetic_atom": -23}, {"order": "spins opposed in none of the Cr2–Cr2 pairs at 2.36 Å, all of the Cr1–Cr2 pairs at 2.42 Å, all of the Cr1–Cr1 pairs at 3.90 Å and none of the Cr1–Cr2 pairs at 4.23 Å (0.7 to 1.6 μB on Cr)", "energy_meV_per_magnetic_atom": -23}, {"order": "spins opposed in all of the Cr2–Cr2 pairs at 2.36 Å, all of the Cr1–Cr2 pairs at 2.42 Å, none of the Cr1–Cr1 pairs at 3.90 Å and half of the Cr1–Cr2 pairs at 4.23 Å", "energy_meV_per_magnetic_atom": -21}, {"order": "the ground state's order (spins opposed in all of the Cr2–Cr2 pairs at 2.36 Å, half of the Cr1–Cr2 pairs at 2.42 Å, none of the Cr1–Cr1 pairs at 3.90 Å and half of the Cr1–Cr2 pairs at 4.23 Å)", "energy_meV_per_magnetic_atom": -6.5}, {"order": "spins opposed in none of the Cr2–Cr2 pairs at 2.36 Å, all of the Cr1–Cr2 pairs at 2.42 Å, none of the Cr1–Cr1 pairs at 3.90 Å and all of the Cr1–Cr2 pairs at 4.23 Å (0.9 to 1.4 μB on Cr)", "energy_meV_per_magnetic_atom": 0}]}, "structure": {"cell": {"a": 7.929, "b": 4.808, "c": 8.445}, "sites": [["Ta", "4c", 0.1882, 0, 0], ["Ta", "4c", 0.3159, 0, 0.3305], ["Cr", "4c", 0.2559, 0, 0.6644], ["Cr", "4d", 0, 0.2438, 0.2515], ["Ni", "2a", 0, 0, 0.4982], ["Ni", "2b", 0.5, 0, 0.8343], ["Ni", "4e", 0.5, 0.2452, 0.0797]], "relaxed_in": "r²SCAN", "starting_structure": "a calculated one from the Materials Project"}, "ground_state": {"method": "r²SCAN", "program": "dft", "energy_above_hull_meV_per_atom": 116}, "notes_on_the_results": {"notes": ["By their coarse meshes of k-points, the list's energies can be several meV off.", "The magnetic order is undecided, since the lowest states are too close to rank with confidence. One of them has opposed spins and no net moment, and the values are for another. Spins are opposed in all of the Cr2–Cr2 pairs at 2.34 Å and in all at 2.46 Å.", "This is the lowest state found from 21 collinear starts. The list's distances and energies, per Cr, are from rougher runs with fewer k-points, on the structure relaxed from parallel spins. With the two compared states relaxed and with the full k-points, this state lies 32 meV per Cr below the state that parallel spins led to. The order that is lowest in the list ends 1.1 meV per Cr above this one. Some spins of a parallel start turned over by themselves, so there is no relaxed parallel state to compare with. The list leaves out further states, from −11.5 up.", "In its magnetic order, a distortion shifts atoms by up to 0.06 Å, which is averaged out in the structure that is given."]}}